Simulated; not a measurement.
{"formula": "BaPtBi", "space_group": "C2/m", "property": "optical response and colour of a metal", "method": {"name": "r²SCAN+rVV10", "program": "dft", "known_error": "In our tests on 21 metals, its reflectance near 633 nm missed the measured one by 4 percentage points in the median, but by 19 to 28 in copper, TiN and AuAl₂, and in an earlier test by 38 in VN."}, "notes": ["The spectrum is that of independent particles, without local fields or spin–orbit coupling. The free electrons' damping isn't calculated, but taken as 0.1 eV. The transitions between bands are smeared by 0.1 eV, and their lifetimes, which would smooth peaks and dips, are left out.", "A reflectance is a flat surface's at normal incidence, and the colour is that of its mirror reflection in daylight. They and ε are means over polarisations. The film is free-standing and has that mean ε, and the sunlight is AM1.5G. The sphere is far smaller than the wavelength, and a value for a range is a mean over photon energy. The dip is the lowest clear local minimum from 390 to 750 nm, and its place is only rough.", "The lowest plasmon is taken as the first energy at which ε₁ rises through zero with an ε₂ under 2, or under 5 if that zero is sharp. The strongest peak of energy loss can lie far higher. Over 8 eV ε₁ often grazes zero, so the plasmon can be many eV wide, and another zero could have counted. Its energy hasn't been tested against measurement."], "values": {"unscreened_plasma_energy_of_free_electrons_eV": 3.17, "least_unscreened_plasma_energy_over_polarisations_eV": 0.94, "polarisation_of_plasmon_and_onset": "in the direction in which the crystal conducts best", "lowest_plasmon_eV": 10.57, "interband_onset_eV": null, "reflectance_percent": {"450 nm": 36, "550 nm": 42, "633 nm": 43, "650 nm": 44}, "permittivity_at_633_nm": {"ε1": 3.0, "ε2": 13}, "dip_in_reflectance": {"wavelength_nm": 420, "reflectance_percent": 32}, "interband_ε2": {"0.5 eV": 17, "0.75 eV": 11, "1 eV": 13, "1.25 eV": 15, "1.5 eV": 15, "2 eV": 12, "3 eV": 7.5, "5 eV": 7.2}, "colour_CIELAB": {"L*": 71, "a*": -1, "b*": 7, "C*": 7}, "sunlight_absorbed_by_an_opaque_piece_percent": 55, "daylight_through_a_10_nm_film_percent": 38, "width_of_hyperbolic_range_eV": 0.53, "absorption_of_a_small_sphere_in_water_um2_per_um3": {"400 to 700 nm": 19, "700 to 1350 nm": 6.2}, "mean_interband_ε2_from_800_to_2500_nm": 13}, "structure": {"cell": {"a": 13.103, "b": 4.55, "c": 6.345, "beta": 102.64}, "sites": [["Ba", "4i", 0.1203, 0, 0.2913], ["Pt", "4i", 0.2143, 0, 0.8784], ["Bi", "4i", 0.3954, 0, 0.2511]], "relaxed_in": "r²SCAN+rVV10", "starting_structure": "a calculated one from the Alexandria database"}, "ground_state": {"method": "r²SCAN+rVV10", "program": "dft", "energy_above_hull_meV_per_atom": 15, "magnetic_order": "none"}, "notes_on_the_results": {"notes": ["The free electrons' plasma energy is 3.17 eV (4.3 at 49° from a, 3.3 along b and 0.9 at 37° from c). The plasmon is given for light polarised in the direction in which the crystal conducts best. That polarisation's ε₁ first rises through zero at 1.18 eV, but with an ε₂ of 15 that is too damped to count as a plasmon. The lowest zero that is sharp, or has little loss, is the plasmon at 10.57 eV.", "Up to 8 eV, the mean ε₂ of the transitions between bands has local peaks of 16 at 1.6 eV and 10 at 4.0 eV. For light polarised in the direction in which the crystal conducts best, the ε₂ of the transitions between bands is already over 1 at 0.3 eV, the lowest energy that is looked at, so no onset is given. A clear window, in which it stays under 1 just above the plasmon, is looked for only where the plasmon lies under 5 eV.", "At 633 nm, by axis, ε is −1.2 + 15i along b, 2.5 + 12i at 46° from a and 7.9 + 11i at 33° from c. Depending on the polarisation, the reflectance runs from 38 to 50%, a contrast of 12 points.", "The absorption of a small sphere of it in water has no strong, clear peak between 0.5 and 5 eV, but rises to 60 μm² per μm³ by 5 eV. The sphere's plasmon needs ε₁ near −3.5 and a small ε₂.", "From 0.34 eV to 0.87 eV the crystal is hyperbolic: ε₁ is negative for one polarisation and positive for another, and in both larger in size than ε₂. The loss matters least at 0.68 eV, where ε is −36 + 16i at 50° from a and 13 + 1.8i at 38° from c. Its lower end is set by the positive ε₁, and just beyond it ε is 5.9 + 6.3i at 36° from c. Its upper end is set by the negative ε₁, and just beyond it ε is −11 + 11i at 50° from c.", "The remaining notes are on the crystal's structure and ground state.", "Spin–orbit coupling takes the ground state's density of states at the Fermi level from 0.48 to 0.60 per eV per atom."]}, "run_times": {"this_property": ["r²SCAN+rVV10 single point with independent-particle optics (6 atoms, 360 k-points, 180-point k-mesh for the optics, 115 bands, k·p interpolation between the k-points): 2.8 min on 4 vCPUs (Intel Xeon)."]}}